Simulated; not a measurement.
{"formula": "Ti5Ru4Au", "space_group": "P4/mmm", "property": "relaxed structure and formation energy", "method": {"name": "r²SCAN", "program": "dft", "known_error": "On alloys and other crystals with few anions or none in our tests, it missed measured formation enthalpies by 0.05 eV per atom and volumes by 1.5% on average. Its competing phases and elements may have used any of our builds. Put on one zero, their energies agreed within 0.13 meV per atom in nine of ten, but about one magnetic run in fifty ended in another state."}, "notes": ["A learned potential took the relaxation's first steps, and DFT finished it. No distortion of lower symmetry was looked for, except any that an order of spins or orbitals brings, so the crystal may be unstable against one.", "The values with spin–orbit coupling rest on a further run, with no atom moved. All the others leave it out.", "The hull is built from a list of measured and predicted phases of these elements, in the same method. Most of those were relaxed by a learned potential and then loosely by DFT, which in a few left the potential's cell as it was.", "In our tests the cohesive energies of 22 transition metals missed by 0.4 eV per atom on average, and a compound carries its elements' errors in proportion.", "The states at the Fermi level are averaged over about 0.1 eV.", "A label such as Ti1 counts that element's sites, in the structure's order.", "The formation energy is relative to ω-Ti (lower in r²SCAN than its usual form), hcp Ru and fcc Au.", "Our list of phases has no other structure of this formula, so none was compared."], "values": {"formation_energy_eV_per_atom": -0.719, "energy_above_hull_meV_per_atom": 47, "cohesive_energy_eV_per_atom": 5.92, "band_gap_eV": 0.0, "states_at_fermi_level_per_eV_per_atom": 0.46, "unenhanced_sommerfeld_coefficient_mJ_per_K2_per_mol_of_atoms": 1.09, "density_g_per_cm3": 9.33, "volume_Å3_per_atom": 14.96, "magnetic_order": "none", "formation_energy_with_spin_orbit_eV_per_atom": -0.725, "band_gap_with_spin_orbit_eV": 0.0, "states_at_fermi_level_with_spin_orbit_per_eV_per_atom": 0.45, "dimensions_of_bonding": 3, "is_polar": false, "nearest_neighbours_Å": {"Ti–Ru": 2.64, "Ti–Au": 2.85}, "neighbours": {"Ti1": "8 Ru at 2.65 Å and 6 Ti (4 at 3.06 and 2 at 3.07 Å)", "Ti2": "8 Ru (4 at 2.65 and 4 at 2.66 Å) and 6 Ti (4 at 3.06 and 2 at 3.07 Å)", "Ti3": "4 Ru at 2.64 Å, 4 Au at 2.85 Å and 5 Ti (4 at 3.06 and 1 at 3.07 Å)", "Ru1": "8 Ti at 2.65 Å and 6 Ru (4 at 3.06, 1 at 3.07 and 1 at 3.09 Å)", "Ru2": "8 Ti (4 at 2.64 and 4 at 2.66 Å) and 5 Ru (4 at 3.06 and 1 at 3.09 Å)", "Au": "8 Ti at 2.85 Å and 4 Au at 3.06 Å"}, "shortest_distances_of_other_pairs_Å": {"Ru–Au": 3.38}, "lowest_mixture_of_other_formulas": [{"formula": "TiRu", "space_group": "Pm-3m", "share_of_atoms": 0.8, "formation_energy_eV_per_atom": -0.839, "structure_is_from": "the Materials Project"}, {"formula": "TiAu", "space_group": "Pmma", "share_of_atoms": 0.2, "formation_energy_eV_per_atom": -0.478, "structure_is_from": "the Materials Project"}], "energy_above_that_mixture_meV_per_atom": 47}, "structure": {"cell": {"a": 3.058, "c": 16.003}, "sites": [["Ti", "1a", 0, 0, 0], ["Ti", "2g", 0, 0, 0.1919], ["Ti", "2g", 0, 0, 0.3839], ["Ru", "2h", 0.5, 0.5, 0.0959], ["Ru", "2h", 0.5, 0.5, 0.2888], ["Au", "1d", 0.5, 0.5, 0.5]], "relaxed_in": "r²SCAN", "before_relaxation": {"source": "a calculated one from the Alexandria database", "space_group": "P4/mmm", "cell": {"a": 3.061, "c": 16.229}, "sites": [["Ti", "1a", 0, 0, 0], ["Ti", "2g", 0, 0, 0.1912], ["Ti", "2g", 0, 0, 0.3822], ["Ru", "2h", 0.5, 0.5, 0.0954], ["Ru", "2h", 0.5, 0.5, 0.2871], ["Au", "1d", 0.5, 0.5, 0.5]]}}, "notes_on_the_results": {"notes": ["No lower state came from starting with parallel or opposed spins."]}, "run_times": {"relaxation_and_ground_state": ["The learned potential PET-MAD, first guess at the structure, which DFT may not use (10 atoms): 11 s on 4 vCPUs (AMD EPYC).", "r²SCAN single point, 7 runs (10 atoms): from 10 s (256 k-points, light settings) to 25 s (256 k-points, spin-polarised, light settings) on 4 vCPUs (AMD EPYC), summing to 2.0 min.", "r²SCAN single point, 4 runs (20 atoms, 128 k-points, spin-polarised, light settings): 15 to 20 s each on 16 vCPUs (AMD EPYC), summing to 71 s.", "r²SCAN relaxation, 2 runs (10 atoms): 11 s (288 k-points, 5 steps) and 15 s (576 k-points, 4 steps) on 16 vCPUs (AMD EPYC).", "r²SCAN single point with band energies (10 atoms, 324 k-points, bands at 162 k-points): 10 s on 16 vCPUs (AMD EPYC).", "r²SCAN single point with density of states (10 atoms, 162 k-points, 1,296-point k-mesh for the density of states): 19 s on 4 vCPUs (AMD EPYC).", "r²SCAN+SOC single point with density of states (10 atoms, 162 k-points, 1,296-point k-mesh for the density of states): 28 s on 16 vCPUs (AMD EPYC).", "Together these used 46 vCPU-minutes."]}}